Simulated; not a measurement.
{"formula": "Cu2WS4", "space_group": "I-42m", "property": "electronic permittivity and Born charges", "method": {"name": "HSE06 perturbation theory, with the ions held, on the structure from r²SCAN+rVV10", "program": "dft", "known_error": "In our tests of HSE06 on 19 crystals without moments, the electronic permittivity was typically 2% from the measured one, and at worst 35% too low."}, "notes": ["Those differ slightly, which adds to the error of any difference between the runs, and can by itself fail a check.", "The indices and the reflectance, at normal incidence, hold well below the gap and above the vibrations, and the polarisability is by Clausius and Mossotti's relation. A single permittivity is a mean over directions, and the single index and the reflectance follow from the mean electronic permittivity. The principal indices are listed lowest first, and the birefringence is their spread.", "Tensors have x along a and y in the plane of a and b, and a Born tensor is that of the atom at its site's listed position, with a row for each direction of the field.", "The structure's stability wasn't tested in HSE06.", "The values leave out spin–orbit coupling.", "The remaining notes are on the crystal's structure and ground state.", "r²SCAN+rVV10 puts Cu's and Ag's filled d levels too high, so such a compound's gap is typically 0.6 to 1.1 eV too narrow, and can close."], "structure": {"cell": {"a": 5.393, "c": 10.119}, "sites": [["Cu", "4c", 0, 0.5, 0], ["W", "2a", 0, 0, 0], ["S", "8i", 0.239, 0.239, 0.1274]], "relaxed_in": "r²SCAN+rVV10", "starting_structure": "a measured one from the Crystallography Open Database"}, "values": {"electronic_permittivity": 5.73, "refractive_index": 2.39, "principal_refractive_indices": [2.133, 2.513, 2.513], "birefringence": 0.38, "reflectance_below_the_gap": 0.169, "electronic_polarisability_Å3_per_formula_unit": 21.5, "electronic_permittivity_tensor": [[6.31, 0, 0], [0, 6.31, 0], [0, 0, 4.55]], "born_charges_e": [{"site": "Cu", "mean": 0.12, "tensor": [[0.44, 0, 0], [0, -0.34, 0], [0, 0, 0.25]]}, {"site": "W", "mean": 2.58, "tensor": [[3.11, 0, 0], [0, 3.11, 0], [0, 0, 1.51]]}, {"site": "S", "mean": -0.7, "tensor": [[-0.8, -0.53, -0.84], [-0.53, -0.8, -0.84], [-0.46, -0.46, -0.5]]}]}, "ground_state": {"method": "r²SCAN+rVV10", "program": "dft", "energy_above_hull_meV_per_atom": 39, "magnetic_order": "none"}, "run_times": {"this_property": ["HSE06 single point (7 atoms, 32 k-points): 12 s on 16 vCPUs (AMD EPYC).", "HSE06 DFPT permittivity and Born charges with their ground state (7 atoms, 32 k-points): 4.3 min on 16 vCPUs (AMD EPYC).", "HSE06 DFPT permittivity and Born charges with their ground state (7 atoms, 147 k-points): 20 min on 32 vCPUs (AMD EPYC).", "r²SCAN DFPT permittivity and Born charges with their ground state (7 atoms, 32 k-points): 52 s on 4 vCPUs (AMD EPYC).", "r²SCAN DFPT permittivity and Born charges with their ground state (7 atoms, 5×5×5 k-mesh, further k-points of its own for the field's response): 41 s on 4 vCPUs (Intel Xeon).", "Together these used 12 vCPU-hours."]}}